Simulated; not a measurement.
{"formula": "CaAg6F12", "space_group": "P1", "property": "lattice thermal conductivity", "of": {"temperature_K": 600}, "method": {"name": "the phonons' Boltzmann equation with three-phonon, four-phonon and isotope scattering but none by spins, and wave-like tunnelling between branches, on forces from r²SCAN", "program": "The DFT code, phono3py 4.13 and FourPhonon 1.3, with our own scripts for the force constants", "known_error": "In our tests near 300 K, some in PBEsol, crystals that were too anharmonic for this method or had imaginary modes came out at 0.3 to 4 times the measured value."}, "notes": ["The crystal is taken as perfectly ordered, and any mixing of its elements on one kind of site, as in a solid solution, would usually lower the conductivity, and greatly if their masses differ widely.", "The forces are those of the ferrimagnetic state that was calculated, at 0 K. Heat that the spins carry is left out, and so is their scattering of phonons. That scattering would lower the lattice's part, above all where the spins are disordered. In our test at 300 K, MnF₂, MnO and MnTe, and NiO and Fe₂O₃ with a U, came out at 0.7 to 1.4 times their measured conductivities, but Cr₂O₃ at 3.4 times.", "An element's sites are numbered in the order in which the structure lists them.", "Wavevectors q are in the reciprocal axes of the conventional cell.", "The remaining notes are on the crystal's structure and ground state.", "The crystal's structure is within 0.1 Å of space group P-1.", "r²SCAN can choose the wrong magnetic order, or give one to a crystal that really has none."], "caution": "Some of these results are doubtful; see the notes after them.", "values": {"conductivity_W_per_m_K": null}, "structure": {"cell": {"a": 6.473, "b": 6.714, "c": 7.047, "alpha": 99.91, "beta": 99.01, "gamma": 103.01}, "sites": [["Ag", "1a", 0, 0, 0], ["Ag", "1a", 0.0827, 0.2409, 0.5606], ["Ag", "1a", 0.304, 0.5754, 0.0847], ["Ag", "1a", 0.5128, 0.1166, 0.2874], ["Ag", "1a", 0.7304, 0.4552, 0.811], ["Ag", "1a", 0.8181, 0.6992, 0.3748], ["Ca", "1a", 0.4081, 0.8475, 0.6866], ["F", "1a", 0.042, 0.7168, 0.0815], ["F", "1a", 0.0814, 0.9017, 0.5936], ["F", "1a", 0.2191, 0.2081, 0.2596], ["F", "1a", 0.299, 0.5397, 0.78], ["F", "1a", 0.4041, 0.6829, 0.3874], ["F", "1a", 0.415, 0.0167, 0.9838], ["F", "1a", 0.52, 0.1529, 0.592], ["F", "1a", 0.6007, 0.4914, 0.1129], ["F", "1a", 0.737, 0.799, 0.7822], ["F", "1a", 0.7868, 0.9888, 0.2921], ["F", "1a", 0.8487, 0.4387, 0.4873], ["F", "1a", 0.9696, 0.2631, 0.8943]], "relaxed_in": "r²SCAN", "starting_structure": "a calculated one from the Alexandria database"}, "ground_state": {"method": "r²SCAN", "program": "dft", "energy_above_hull_meV_per_atom": 44, "magnetic_order": "ferrimagnetic"}, "notes_on_the_results": {"notes": ["Those differ slightly, which adds to the error of any difference between the runs, and can by itself fail a check.", "The conductivity isn't settled, since in displacements as large as thermal motion's at 600 K the cubic forces are 39.6% of the harmonic ones, and we trust force constants of the lattice at rest only up to 30%. The fitted force constants give no imaginary phonon.", "Its phonons' widths are on average 55.1% of their frequencies, counting none as over 100%, where we trust this perturbation theory only up to 8%. Without four-phonon scattering, whose calculated rates are unsure once they are so high, the mean width would be 26.1%. The solution itself came to 0.54 W/(m K), as a mean over directions. That and the figures below may be far off, and count as no values. In our tests, crystals that were too anharmonic mostly came out at 0.4 to 0.9 times their measured conductivities, but CuI at 4 times. The force constants were fitted to the forces in 292 randomly displaced supercells, without the long-range forces of Born charges, for which the crystal's gap in r²SCAN is too narrow.", "By direction, the solution came to 0.50 W/(m K) along a, 0.54 along b and 0.56 along c, and its principal values are 0.42, 0.54 and 0.65. The lowest lies 39° from the normal to b and c.", "The heat capacity is 2.67 MJ/(m³ K). In displacements as large as classical thermal motion's, the cubic forces are 40% of the harmonic ones. The strongest bonds set that figure, which says little of a loosely held atom. Over all the modes, most of which carry little heat, the phonons' widths are on average 55.1% of their frequencies, and would be 26.1% without four-phonon scattering. Four-phonon collisions make 54% of the scattering of those that carry the heat.", "Half of the heat is carried by phonons below 30 cm⁻¹, and nine tenths below 197, in a spectrum that reaches 486 and whose widest gap runs from 427 to 457. Half is carried by free paths of over 0.25 nm, in modes that hold 1.2% of the heat capacity. Half is carried by phonons that are faster than 1.3 km/s, and half by those that live longer than 0.22 ps. These medians follow whichever modes still carry the heat, so more scattering can raise them.", "By frequency, in steps of 50 cm⁻¹ from zero, the shares of the heat are 63, 13, 8, 6, 3 and 3%, with 4% above 300. By branch, counted from the lowest at each wavevector, the first 6 carry 21, 27, 10, 3, 2 and 2%, and the other 51 together 35%.", "These are the 8 modes with the largest shares of the heat on this mesh of 343 wavevectors, each with its number of equivalent wavevectors, its frequency, speed and lifetime, and their joint share: branch 2 at q = (0, 0, 1/7), ×2, 13 cm⁻¹, 2.0 km/s, 3.8 ps, 4.9%; branch 2 at q = (1/7, −1/7, 0), ×2, 17 cm⁻¹, 1.8 km/s, 2.5 ps, 3.0%; branch 1 at q = (0, 0, 1/7), ×2, 8 cm⁻¹, 1.6 km/s, 3.2 ps, 2.9%; branch 1 at q = (1/7, 0, 0), ×2, 9 cm⁻¹, 1.7 km/s, 2.5 ps, 2.5%; branch 2 at q = (1/7, 0, 0), ×2, 13 cm⁻¹, 1.6 km/s, 2.7 ps, 2.4%; branch 3 at q = (0, 0, 1/7), ×2, 29 cm⁻¹, 3.5 km/s, 0.41 ps, 1.7%; branch 1 at q = (0, 1/7, −1/7), ×2, 13 cm⁻¹, 1.7 km/s, 1.7 ps, 1.6%; branch 3 at q = (1/7, 0, 0), ×2, 25 cm⁻¹, 2.9 km/s, 0.51 ps, 1.6%. The modes nearest Γ also stand for the longer waves that the mesh misses, so their shares, and those of the lowest frequencies, depend on the mesh. The four-phonon rates are sampled at random, so the lifetime and share of a mode that is scattered mostly that way can be far off.", "It would be 12% higher without four-phonon scattering, the same with one isotope of each element, and the same by relaxation times, which treat every collision as resisting the flow. Tunnelling between modes gives 92% of it, or 0.49 W/(m K), which is left out of the shares of the heat above. In grains of 100 nm, whose walls scatter every phonon, it is 0.54 W/(m K), or 100% as much. That includes 0.49 W/(m K) of tunnelling, which was calculated again with the walls' scattering added to the modes' widths. Of the heat in those grains, tunnelling aside, half is carried below 30 cm⁻¹ and nine tenths below 198, and the lowest three branches carry 58%. With tunnelling, the conductivity within such a grain is 0.50 W/(m K) along a, 0.54 along b and 0.56 along c. Tunnelling isn't calculated again for the mean values without four-phonon scattering and with one isotope of each element, but is held at 0.49 W/(m K).", "By the fitted force constants, the lowest optical mode at Γ is 38 cm⁻¹, with 66% of its kinetic energy on Ag (35% on Ag5 and 10% on Ag6) and 34% on F; and the lowest mode of the waves that double the cell, at q = (0, 1/2, 0), is 16 cm⁻¹, with 57% of its kinetic energy on Ag (27% on Ag5 and 16% on Ag4) and 42% on F (12% on F6). Under 40 cm⁻¹ the fit can be off by tens of cm⁻¹, and can hide a weak instability. A mode can be low because its atoms are heavy, so these shares needn't show which atom is held most loosely.", "At 600 K its phonons are strongly damped. Heat then also shifts their frequencies, which is left out, and can change the value by a third or more.", "In its harmonic spectrum, by frozen waves, a mode at Γ or on the zone's boundary is too soft, beside the calculation's noise, to be sure of its frequency or that it's real.", "The remaining notes are on the crystal's structure and ground state.", "The crystal's relaxation moved far from the starting structure.", "The crystal's relaxation began in space group R-3 with 19 atoms in the primitive cell, and didn't keep that symmetry.", "Without a U, the gap in r²SCAN of a compound with moments on an open d shell can be several times too narrow."]}, "run_times": {"this_property": ["Drawing of randomly displaced supercells: 7 s on 4 vCPUs (AMD EPYC).", "r²SCAN single point, 296 runs (spin-polarised): from 28 s (57 atoms, 18 k-points) to 6.1 min (95 atoms, 24 k-points) on 16 vCPUs, summing to 7.8 h.", "r²SCAN single point, 4 runs (spin-polarised): from 4.5 min (57 atoms, 24 k-points) to 16 min (95 atoms, 16 k-points) on 16 vCPUs (AMD EPYC), summing to 47 min.", "phono3py and FourPhonon, phonon Boltzmann transport with three-phonon scattering and randomly sampled four-phonon processes, after a fit of force constants to given forces (19 atoms, 343 three-phonon q-points): 47 min on 32 vCPUs (AMD EPYC).", "Together these used 163 vCPU-hours."]}}